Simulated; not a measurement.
{"formula": "HgH2SCl2", "space_group": "Cmc2_1", "property": "refractive index and optical absorption", "method": {"name": "r²SCAN+rVV10 by independent particles, moved to HSE06's gap, without excitons, local fields, phonons or spin–orbit coupling", "program": "dft", "known_error": "In our tests on 54 crystals with direct gaps over 1.2 eV, it missed the refractive index measured below the gap by 3% on average, while Abbe numbers were about a quarter too high, and absorption near the edge was often only half the measured."}, "notes": ["Local fields would lower the index and the absorption most for light polarised perpendicular to its chains. If p, d or f levels of Hg form a band edge, spin–orbit coupling mixes them, which can shrink the spread between polarisations.", "The onsets share the error of HSE06's gap. In our tests on 150 semiconductors to which it gave 1 to 4 eV, HSE06 missed the measured gap by 0.3 eV on average, and was up to about 1 eV too narrow in ionic ones.", "The remaining notes are on the crystal's structure and ground state.", "The gap in r²SCAN+rVV10 is typically 20 to 30% too narrow, by our tests."], "structure": {"cell": {"a": 10.052, "b": 7.143, "c": 6.286}, "sites": [["Hg", "4a", 0, 0.1508, 0], ["H", "8b", 0.098, 0.298, 0.4187], ["S", "4a", 0, 0.3801, 0.3014], ["Cl", "8b", 0.171, 0.1133, 0.7004]], "relaxed_in": "r²SCAN+rVV10", "starting_structure": "a calculated one from the Alexandria database"}, "values": {"refractive_index_at_long_wavelengths": 2.0, "electronic_permittivity": 4.01, "refractive_index_at_589_nm": 2.07, "refractive_index_at_589_nm_by_polarisation": {"along a": 2.03, "along b": 2.01, "along c": 2.16}, "birefringence_at_long_wavelengths": 0.144, "birefringence_at_589_nm": 0.156, "abbe_number": 20, "onset_of_direct_absorption_at_1_per_μm_eV": 3.85, "onset_above_band_gap_eV": 0.28, "onset_of_direct_absorption_at_10_per_μm_eV": 4.3, "direct_absorption_at_589_nm_per_μm": 0, "efficiency_of_an_ideal_solar_cell_0.5_μm_thick_by_direct_absorption_percent": 0.1}, "ground_state": {"method": "r²SCAN+rVV10", "program": "dft", "energy_above_hull_meV_per_atom": 28, "magnetic_order": "none"}, "notes_on_the_results": {"notes": ["Every transition is moved up by 0.83 eV, which makes the least direct gap 3.82 eV, as in HSE06. The band gap in HSE06 is 3.58 eV, and without phonons nothing is absorbed between the two.", "The transition across r²SCAN+rVV10's least direct gap, at Γ, is allowed: its Kane energy 2|p|²/m is 1.96 eV, as a mean over polarisations (1.2 along a, 4.6 along b and 0.00 along c). That is summed over the 3 transitions within about 0.03 eV of the lowest.", "Some polarisation reaches 1 per μm at 3.83 eV, and at 3.99 eV all of them do, a spread of 0.16 eV. By axis, it is first reached at 3.88 eV along a, 3.83 eV along b and 3.99 eV along c.", "Up to 11 eV, the mean ε₂, smoothed by 0.1 eV, has 5 peaks, of which the lowest in energy and the most prominent are 4.6 at 5.0 eV, 4.4 at 6.2 eV, 4.2 at 8.0 eV and 4.6 at 9.4 eV."]}, "run_times": {"this_property": ["HSE06 single point with band energies (12 atoms, 48 k-points, bands at 4 k-points): 29 s on 16 vCPUs (Intel Xeon).", "r²SCAN+rVV10 single point with independent-particle optics (12 atoms, 72 k-points, 36-point k-mesh for the optics, 87 bands, k·p interpolation between the k-points): 47 s on 4 vCPUs (Intel Xeon).", "r²SCAN+rVV10 single point with independent-particle optics (12 atoms, 72 k-points, 1 k-point for the optics, 22 empty bands): 26 s on 4 vCPUs (Intel Xeon).", "Together these used 13 vCPU-minutes."]}}